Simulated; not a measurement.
{"material": "amorphous Si₆₆La₃₄ oxide", "family": "silicate glasses and oxynitrides", "design": {"base": "Si", "second": "La", "second_percent": 34, "third": null, "third_percent": 0, "fourth": null, "fourth_percent": 0, "nitrogen": 0}, "nominal_atomic_percent": {"La": 12.01, "O": 64.66, "Si": 23.32}, "method": "One cell of this glass, which learned potentials quenched from the melt and DFT then relaxed. One cell's values scatter about the glass's. Springs kept the hot anions from pairing. So fast a quench leaves more disorder than a real glass has, and the composition may really crystallise or unmix. VASP then calculated the cells in r²SCAN+rVV10 at one k-point, without spin. A learned potential proposes how the ions follow a strain or a field, and directions in which it slides are pinned. That can leave one cell's modulus a fifth too high. The moduli are Voigt's averages, an upper bound. Neighbours are counted within 1.32 times the cation's usual distance to its three nearest anions, and their means are over the cations. The mean bond length averages each kind of bond's median. The formation energy is from the elements' crystals and molecules, with no correction. The electrons' responses are plain r²SCAN's. The spectrum is of independent electrons on a finer mesh, with the empty bands raised by HSE06's shift. Tauc's line is fitted where α is 30,000 to 200,000 per cm, and no gap is given where it ends well below the cells' lowest transitions. The index is at 633 nm, from ε∞ in a finite field, with that spectrum's dispersion.", "check_against_measurements": {"summary": "Against measurements on dense films and bulk glasses of oxides and oxynitrides, this method's mean error, and its root-mean-square error in a change, were: density 1% low and 5% (45 cases); Young's modulus 18% low and 21% (29 cases); index 1% high and 3% (34 cases); dielectric constant κ 3% low and 37% (76 cases); Tauc gap 13% low and 23% (31 cases, and 1 with no value). Over amorphous materials of all sorts, they were 1% high and 2% for 50 bond lengths, and 1% high and 13% for 53 coordination numbers. No formation energy or thermal conductivity was compared.", "properties": {"density": {"bar": "met", "least_change_taken_as_resolved": "12%"}, "Young's modulus": {"bar": "missed, with an error in a change of 21% (23% among films), against a bar of 11% and 64% for predicting no change", "least_change_taken_as_resolved": "26%"}, "refractive index": {"bar": "missed, with an error in a change of 4.1% among films, against a bar of 3.5% and 19% for predicting no change", "least_change_taken_as_resolved": "7%"}, "dielectric constant κ": {"bar": "missed, with an error in a change of 37% (45% among films), against a bar of 15% and 90% for predicting no change", "least_change_taken_as_resolved": "57%"}, "Tauc gap": {"bar": "missed, with an error in a change of 23%, against a bar of 9% and 39% for predicting no change", "least_change_taken_as_resolved": "26%"}, "mean bond length": {"bar": "missed, with an error in a change of 2.7% among films, against a bar of 2% and 22% for predicting no change", "least_change_taken_as_resolved": "4%"}, "mean coordination number": {"bar": "missed, with an error in a change of 13% (15% among films), against a bar of 10% and 69% for predicting no change", "least_change_taken_as_resolved": "17%"}}}, "known_limit": "In the comparison with measurements, five of nine films with much La or Zr had a calculated κ of 1.6 to 1.8 times the measured one, though two of LaLuO₃ had a third too little. So a rise in κ that comes from adding either may not be real.", "atoms_in_the_cell": {"La": 12, "O": 64, "Si": 23}, "density_g_per_cm3": 3.893, "youngs_modulus_gpa": 80.315, "mean_coordination": 5.057, "mean_bond_length_angstrom": 2.045, "formation_energy_ev_per_atom": -3.293, "bulk_modulus_gpa": 57.99, "shear_modulus_gpa": 31.641, "failures": [], "structure_from_the_learned_potential": {"cubic_cell_side_angstrom": 11.247, "positions_angstrom": {"La": [[4.512, 6.434, 5.494], [6.89, 9.87, 4.389], [10.651, 4.809, 3.0], [1.816, 3.952, 7.271], [10.648, 0.865, 7.272], [8.645, 7.368, 6.423], [3.467, 5.8, 1.364], [2.861, 10.842, 5.837], [0.163, 2.957, 10.791], [2.9, 9.04, 9.442], [5.43, 2.792, 9.89], [6.092, 9.6, 0.389]], "O": [[0.123, 7.895, 6.091], [1.254, 4.8, 9.557], [2.674, 11.144, 8.293], [7.846, 1.247, 0.3], [4.629, 3.313, 2.693], [2.664, 6.868, 10.582], [4.346, 1.221, 5.955], [9.961, 1.186, 9.881], [11.041, 1.626, 4.219], [0.356, 8.835, 3.686], [2.573, 8.708, 6.969], [6.246, 6.265, 9.303], [9.592, 10.026, 7.785], [4.731, 4.732, 10.891], [5.098, 0.76, 10.869], [11.169, 2.45, 1.807], [6.882, 7.353, 4.501], [1.521, 1.852, 6.103], [3.655, 7.226, 3.37], [2.406, 2.108, 3.673], [5.267, 9.159, 2.467], [7.214, 4.647, 11.029], [6.031, 2.676, 7.379], [9.987, 6.027, 7.555], [9.333, 9.103, 4.958], [9.22, 0.821, 2.54], [10.699, 3.449, 7.483], [5.622, 6.976, 0.563], [2.687, 9.791, 3.139], [7.678, 2.238, 9.164], [1.03, 1.947, 8.779], [10.15, 7.315, 1.86], [9.75, 4.469, 0.843], [4.521, 9.209, 4.895], [5.149, 8.704, 9.313], [2.248, 6.184, 6.402], [8.489, 1.507, 6.738], [8.87, 5.63, 4.438], [6.142, 2.649, 4.807], [4.164, 4.011, 6.036], [5.947, 7.29, 7.028], [6.753, 0.068, 2.427], [3.576, 1.085, 1.738], [7.84, 6.379, 2.157], [8.666, 6.711, 11.014], [2.475, 3.576, 1.352], [3.56, 10.054, 0.226], [7.135, 10.054, 6.727], [7.685, 10.902, 9.431], [7.667, 8.413, 8.638], [8.149, 4.135, 7.403], [9.514, 4.464, 9.623], [0.409, 10.506, 5.702], [0.489, 11.123, 2.321], [6.31, 4.963, 3.656], [2.462, 1.102, 10.658], [1.164, 7.316, 8.526], [1.129, 6.125, 1.908], [0.861, 4.02, 4.683], [3.51, 2.501, 8.625], [7.267, 2.708, 2.43], [1.079, 8.765, 1.223], [0.113, 6.934, 10.827], [8.1, 8.917, 1.228]], "Si": [[1.296, 6.364, 9.862], [4.02, 8.814, 3.388], [1.492, 7.511, 6.914], [0.352, 7.303, 1.137], [7.512, 6.103, 3.7], [7.752, 1.197, 1.942], [1.155, 2.445, 4.653], [8.395, 1.013, 10.03], [10.935, 9.192, 5.133], [1.159, 9.673, 2.577], [8.025, 9.97, 8.072], [3.667, 0.405, 0.286], [6.171, 7.711, 8.559], [8.801, 5.084, 10.954], [6.112, 3.355, 3.374], [8.639, 7.444, 1.228], [5.985, 5.778, 10.824], [7.66, 2.585, 7.515], [3.201, 2.542, 2.326], [9.646, 4.54, 7.961], [5.039, 2.642, 6.038], [10.793, 1.164, 2.673], [2.48, 1.319, 9.016]]}}, "structure_relaxed_by_dft": {"cubic_cell_side_angstrom": 11.249, "positions_angstrom": {"La": [[4.502, 6.442, 5.496], [6.89, 9.885, 4.393], [10.662, 4.806, 3.028], [1.819, 3.936, 7.264], [10.648, 0.87, 7.261], [8.657, 7.377, 6.434], [3.469, 5.79, 1.357], [2.868, 10.831, 5.843], [0.177, 2.958, 10.79], [2.906, 9.034, 9.442], [5.414, 2.782, 9.886], [6.093, 9.613, 0.385]], "O": [[0.113, 7.899, 6.099], [1.26, 4.794, 9.539], [2.683, 11.137, 8.296], [7.82, 1.24, 0.306], [4.621, 3.332, 2.702], [2.656, 6.87, 10.585], [4.359, 1.216, 5.944], [9.957, 1.198, 9.896], [11.048, 1.607, 4.213], [0.362, 8.839, 3.691], [2.573, 8.696, 6.976], [6.279, 6.268, 9.315], [9.6, 10.029, 7.786], [4.738, 4.726, 10.871], [5.098, 0.739, 10.86], [11.184, 2.446, 1.804], [6.884, 7.366, 4.527], [1.531, 1.829, 6.101], [3.662, 7.228, 3.363], [2.408, 2.099, 3.663], [5.275, 9.171, 2.464], [7.224, 4.641, 11.049], [6.026, 2.683, 7.382], [9.998, 6.032, 7.554], [9.332, 9.115, 4.962], [9.219, 0.831, 2.532], [10.7, 3.445, 7.48], [5.616, 6.968, 0.566], [2.69, 9.791, 3.127], [7.669, 2.244, 9.171], [1.025, 1.933, 8.773], [10.145, 7.325, 1.864], [9.762, 4.467, 0.857], [4.514, 9.212, 4.895], [5.163, 8.705, 9.333], [2.226, 6.173, 6.399], [8.488, 1.514, 6.751], [8.872, 5.643, 4.428], [6.15, 2.668, 4.81], [4.155, 4.015, 6.036], [5.918, 7.286, 7.042], [6.744, 0.093, 2.464], [3.592, 1.082, 1.736], [7.815, 6.436, 2.157], [8.673, 6.71, 11.01], [2.481, 3.572, 1.335], [3.54, 10.049, 0.227], [7.134, 10.057, 6.737], [7.689, 10.906, 9.436], [7.678, 8.412, 8.634], [8.149, 4.146, 7.408], [9.523, 4.465, 9.626], [0.415, 10.509, 5.706], [0.484, 11.113, 2.3], [6.311, 4.982, 3.65], [2.466, 1.115, 10.659], [1.148, 7.317, 8.532], [1.128, 6.116, 1.922], [0.863, 4.0, 4.696], [3.509, 2.498, 8.61], [7.266, 2.728, 2.425], [1.081, 8.749, 1.218], [0.101, 6.889, 10.838], [8.116, 8.947, 1.182]], "Si": [[1.29, 6.36, 9.861], [4.024, 8.82, 3.382], [1.48, 7.506, 6.923], [0.347, 7.29, 1.141], [7.508, 6.127, 3.698], [7.745, 1.211, 1.949], [1.162, 2.423, 4.648], [8.388, 1.022, 10.042], [10.938, 9.196, 5.134], [1.159, 9.667, 2.568], [8.031, 9.975, 8.079], [3.663, 0.398, 0.284], [6.179, 7.71, 8.567], [8.813, 5.081, 10.965], [6.11, 3.373, 3.373], [8.643, 7.465, 1.213], [5.999, 5.771, 10.83], [7.653, 2.597, 7.523], [3.207, 2.54, 2.319], [9.651, 4.543, 7.966], [5.039, 2.646, 6.038], [10.796, 1.157, 2.66], [2.481, 1.315, 9.012]]}}, "run_times": ["melt and quench on the learned potential PET-MAD-S 1.6, 3 runs (99 atoms): 3,609 to 3,661 s each on 4 vCPUs (Intel Xeon).", "r²SCAN+rVV10 relaxation in VASP, 6 runs (99 to 102 atoms): 369 to 3,489 s each on 16 vCPUs (AMD EPYC, Intel Xeon).", "r²SCAN response to a field in VASP, 4 runs (99 to 102 atoms): 1,218 to 2,830 s each on 16 vCPUs (AMD EPYC, Intel Xeon).", "r²SCAN response to a field in VASP (again, by damped steps, as the Born charges had missed their sum rule), 2 runs (99 atoms): 2,018 to 2,882 s each on 16 vCPUs (AMD EPYC).", "r²SCAN+rVV10 force constants in VASP, 4 runs (99 to 102 atoms): 503 to 2,065 s each on 16 vCPUs (AMD EPYC, Intel Xeon).", "r²SCAN+rVV10 elastic constants in VASP, 6 runs (99 to 102 atoms): 940 to 2,264 s each on 16 vCPUs (AMD EPYC, Intel Xeon).", "HSE06 levels in VASP, 4 runs (99 to 102 atoms): 183 to 372 s each on 16 vCPUs (AMD EPYC, Intel Xeon).", "r²SCAN optical spectrum in VASP, 4 runs (99 to 102 atoms): 599 to 1,083 s each on 16 vCPUs (AMD EPYC, Intel Xeon).", "melt and quench on the learned potential PET-MAD-S 1.6 (with VASP's single points, to correct its pressure), 3 runs (99 to 102 atoms): 5,631 to 5,683 s each on 4 vCPUs (AMD EPYC)."]}